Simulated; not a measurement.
{"formula": "TiF3", "space_group": "R-3c", "property": "relaxed structure and ground state", "method": {"name": "SCAN", "program": "VASP 6.6.1", "in_general": "The crystal is relaxed with density functional theory in VASP, a plane-wave PAW code, using SCAN, a meta-GGA functional, with spin. DFT starts from a learned potential's guess (PET-MAD or PET-OMat) where that lies near the starting structure, and from the starting structure too where the guess goes far. A few collinear magnetic orders are tried wherever a moment survives, and the relaxation keeps the starting symmetry unless such an order lowers it. All this is at 0 K, for perfectly ordered crystals, without zero-point energy, spin–orbit coupling, a Hubbard U or long-range dispersion forces. VASP gives the energies, forces and stresses, and our own optimiser moves the atoms and the cell, with the stress corrected for the finite cutoff.", "caveats": ["The ground state's runs didn't search the filling of the open d or f shell, so a state of lower energy, perhaps with a gap, may have been missed."]}, "notes": ["The Ti ions lie on a symmetry axis with their d level partly filled, and no run started from a Jahn–Teller distortion that alternates from ion to ion. So SCAN could have missed a gap that needs such a distortion, or an order of the orbitals or charges."], "structure": {"cell": {"a": 5.52, "c": 13.532}, "sites": [["Ti", "6b", 0, 0, 0], ["F", "18e", 0.4965, 0, 0.25]], "relaxed_in": "SCAN", "starting_structure": "a measured one from the Crystallography Open Database", "before_relaxation": {"space_group": "R-3c", "cell": {"a": 5.434, "c": 13.642}, "sites": [["Ti", "6b", 0, 0, 0], ["F", "18e", 0.4397, 0, 0.25]]}}, "values": {"volume_Å3_per_atom": 14.88, "density_g_per_cm3": 2.93, "formation_energy_eV_per_atom": -3.659, "band_gap_eV": 0.0, "magnetic_order": "ferromagnetic", "net_spin_moment_μB_per_formula_unit": 1.0, "largest_atomic_spin_moment_μB": 0.72}, "measured": ["Measured at an unlisted temperature: a = 5.434 Å and c = 13.642 Å (Hoppe and Becker, Zeitschrift für anorganische und allgemeine Chemie 568, 126, 1989; COD 1540115). The relaxed volume is 2.4% larger. In the measured cell, the relaxed fractional coordinates put the farthest atom 0.31 Å from its measured place."], "notes_on_the_results": {"notes": ["Relaxed TiF₃: space group R-3c, which is within 0.1 Å of space group Pm-3m, 8 atoms in the primitive cell, 14.88 Å³ per atom, 2.93 g/cm³", "Neighbours: Ti has 6 F at 1.95 Å [TiF₆ octahedron]. F has 2 Ti at 1.95 Å (179° apart). The shortest Ti–Ti distance is 3.90 Å.", "DFT ends in this structure both from the starting structure and from a learned potential's guess.", "Formation energy: −3.659 eV per atom, from ω-Ti (space group P6/mmm, ferrimagnetic in SCAN, unlike the real metal; SCAN puts this form 27 meV per atom lower than hcp Ti) and F₂ molecules.", "Magnetism: ferromagnetic, with a net moment of 1.00 μB per formula unit (μ₀M = 0.196 T). The pairs that F bridges at over 140° are Ti–F–Ti at 3.90 Å (179°). The moments within atomic spheres, whose radii are about 0.4 of each atom's shortest bond and so grow with it, are Ti 0.72 μB.", "This is the lowest state found from eight collinear starts. On the structure relaxed from parallel spins, rougher runs with fewer k-points give the states these energies in meV per Ti, by the share of Ti–Ti pairs that are opposed: parallel, 0; 1/6 at 3.90 Å, +46; 1/3 at 3.90 Å, +62; half at 3.90 Å, +69; all at 3.90 Å (0.5 μB on Ti), +174. With the full k-points, the best other state lies 42 meV per Ti higher. The list leaves out further states, from +75 up.", "Band gap (SCAN): none, so it is a metal. The density of states at the Fermi level, averaged over about 0.1 eV, is 0.54 per eV per atom. Its spin polarisation is 100%, in favour of the majority spin. It is a half-metal: the minority spin has a gap of 6.76 eV, with the Fermi level 5.90 eV above the gap's lower edge."]}, "run_times": {"this_calculation": ["VASP, SCAN single point, 10 runs (light settings): from 80 s (8 atoms, 5×5×5 k-mesh) to 38 min (16 atoms, 64 k-points, spin-polarised) on 4 vCPUs, summing to 1.7 h.", "VASP, SCAN single point, 2 runs (spin-polarised): 29 min (32 atoms, 32 k-points, light settings) and 1.8 h (16 atoms, 200 k-points) on 16 vCPUs (AMD EPYC).", "The learned potential PET-OMat, finite-difference Hessian to precondition DFT's relaxation, 9 runs: from 8 s (8 atoms) to 13 s (32 atoms) on 4 vCPUs, summing to 88 s.", "VASP, SCAN relaxation, 4 runs (8 atoms, spin-polarised): from 6.2 min (6×6×6 k-mesh, 4 steps) to 13 min (6×6×6 k-mesh, 9 steps) on 16 vCPUs, summing to 40 min.", "VASP, SCAN relaxation (8 atoms, 4×4×4 k-mesh, spin-polarised, 5 steps): 24 min on 4 vCPUs (AMD EPYC).", "VASP, SCAN relaxation (32 atoms, 50 k-points, spin-polarised, 11 steps): 4.0 h on 32 vCPUs (AMD EPYC).", "VASP, SCAN relaxation, unfinished (16 atoms, 90 k-points, spin-polarised): 6.0 h on 16 vCPUs (AMD EPYC).", "VASP, SCAN relaxation, unfinished (32 atoms, 100 k-points, spin-polarised): 10 h on 32 vCPUs (AMD EPYC).", "VASP, SCAN relaxation, unconverged (32 atoms, 100 k-points, spin-polarised, 26 steps): 8.7 h on 32 vCPUs (AMD EPYC).", "VASP, SCAN single point with band energies (8 atoms, 7×7×7 k-mesh, bands at 114 k-points, spin-polarised): 6.9 min on 16 vCPUs (AMD EPYC).", "Together these used 883 vCPU-hours."]}}